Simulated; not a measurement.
{"material": "amorphous Ge₉₃Zn₇ oxide", "family": "optical oxide films and glasses", "design": {"base": "Ge", "second": "Zn", "second_percent": 7, "third": null, "third_percent": 0, "fourth": null, "fourth_percent": 0}, "nominal_atomic_percent": {"Ge": 31.74, "O": 65.87, "Zn": 2.39}, "method": "One cell of this glass, which learned potentials quenched from the melt and DFT then relaxed. One cell's values scatter about the glass's. Springs kept the hot anions from pairing. So fast a quench leaves more disorder than a real glass has, and the composition may really crystallise or unmix. VASP then calculated the cells in r²SCAN+rVV10 at one k-point, without spin. A cell counts as relaxed if no force is over 0.15 eV/Å. A learned potential proposes how the ions follow a strain or a field, and directions in which it slides are pinned. That can leave one cell's modulus a fifth too high. The moduli are Voigt's averages, an upper bound. Neighbours are counted within 1.32 times the cation's usual distance to its three nearest anions, and their means are over the cations. The mean bond length averages each kind of bond's median. The formation energy is from the elements' crystals and molecules, whose runs had their own cutoff and k-meshes, with no correction. The electrons' responses are plain r²SCAN's. The spectrum is of independent electrons on a finer mesh, with the empty bands raised by HSE06's shift. Tauc's line is fitted where α is 30,000 to 200,000 per cm, and no gap is given where it ends well below the cells' lowest transitions. The index is at 633 nm, from ε∞ in a finite field, with that spectrum's dispersion.", "check_against_measurements": {"summary": "Against measurements on dense films and bulk glasses of oxides and oxynitrides, this method's mean error, and its root-mean-square error in a change, were: density 1% low and 5% (45 cases); Young's modulus 18% low and 21% (29 cases); index 1% high and 3% (34 cases); dielectric constant κ 3% low and 37% (76 cases); Tauc gap 13% low and 23% (31 cases, and 1 with no value). Over amorphous materials of all sorts, they were 1% high and 2% for 50 bond lengths, and 1% high and 13% for 53 coordination numbers. No formation energy or thermal conductivity was compared.", "properties": {"density": {"bar": "met", "least_change_taken_as_resolved": "12%"}, "Young's modulus": {"bar": "missed, with an error in a change of 21% (23% among films), against a bar of 11% and 64% for predicting no change", "least_change_taken_as_resolved": "26%"}, "refractive index": {"bar": "missed, with an error in a change of 4.1% among films, against a bar of 3.5% and 19% for predicting no change", "least_change_taken_as_resolved": "7%"}, "dielectric constant κ": {"bar": "missed, with an error in a change of 37% (45% among films), against a bar of 15% and 90% for predicting no change", "least_change_taken_as_resolved": "57%"}, "Tauc gap": {"bar": "missed, with an error in a change of 23%, against a bar of 9% and 39% for predicting no change", "least_change_taken_as_resolved": "26%"}, "mean bond length": {"bar": "missed, with an error in a change of 2.7% among films, against a bar of 2% and 22% for predicting no change", "least_change_taken_as_resolved": "4%"}, "mean coordination number": {"bar": "missed, with an error in a change of 13% (15% among films), against a bar of 10% and 69% for predicting no change", "least_change_taken_as_resolved": "17%"}}}, "atoms_in_the_cell": {"Ge": 32, "O": 66, "Zn": 2}, "density_g_per_cm3": 3.647, "youngs_modulus_gpa": 43.768, "mean_coordination": 3.971, "mean_bond_length_angstrom": 1.76, "formation_energy_ev_per_atom": -1.71, "static_dielectric_constant": 6.063, "refractive_index": 1.634, "tauc_gap_ev": 4.849, "bulk_modulus_gpa": 24.951, "shear_modulus_gpa": 18.121, "electronic_dielectric_constant": 2.615, "hse06_gap_between_levels_at_gamma_ev": 4.275, "failures": [], "structure_from_the_learned_potential": {"cubic_cell_side_angstrom": 11.774, "positions_angstrom": {"Ge": [[11.659, 1.608, 10.792], [0.021, 6.091, 4.344], [6.529, 5.736, 2.318], [6.447, 8.571, 6.682], [0.116, 7.616, 9.357], [8.545, 3.383, 2.349], [1.323, 3.644, 2.966], [3.935, 11.612, 3.149], [1.704, 10.573, 6.836], [0.673, 0.793, 3.481], [11.07, 0.427, 6.358], [0.159, 11.013, 0.994], [3.78, 3.668, 4.877], [5.73, 11.545, 9.044], [3.052, 7.077, 10.828], [10.729, 5.649, 7.261], [10.681, 10.419, 10.15], [2.183, 8.365, 4.583], [5.741, 2.793, 8.949], [4.095, 2.662, 1.95], [2.674, 9.119, 1.578], [8.492, 1.666, 5.071], [9.247, 6.774, 11.154], [5.076, 4.666, 11.46], [3.841, 9.316, 8.653], [6.066, 11.424, 5.654], [9.544, 6.391, 2.367], [0.515, 2.926, 8.17], [4.872, 6.61, 4.899], [7.867, 9.036, 9.454], [9.036, 3.432, 11.08], [3.21, 1.879, 7.252]], "O": [[4.713, 1.027, 2.132], [5.882, 4.196, 10.001], [3.942, 10.102, 2.267], [10.742, 3.003, 11.267], [1.418, 6.896, 10.26], [8.747, 2.97, 6.184], [11.053, 1.79, 7.494], [3.34, 7.883, 0.574], [4.943, 9.174, 7.317], [0.205, 9.339, 9.684], [2.255, 9.303, 7.907], [4.049, 2.253, 8.711], [1.805, 8.366, 2.884], [4.04, 7.899, 9.634], [8.466, 2.87, 9.562], [11.169, 4.253, 8.323], [1.07, 2.267, 9.681], [6.936, 9.888, 5.631], [4.588, 11.258, 4.722], [7.861, 6.842, 2.556], [4.129, 10.877, 9.402], [2.439, 3.229, 1.682], [0.126, 2.364, 2.941], [0.003, 7.016, 7.704], [6.348, 3.365, 7.449], [2.601, 0.244, 7.212], [9.487, 0.306, 5.687], [4.124, 2.239, 5.811], [4.901, 3.144, 0.508], [1.534, 10.016, 0.623], [4.254, 5.159, 5.654], [8.677, 5.142, 11.262], [0.53, 0.799, 5.203], [6.93, 0.927, 4.853], [4.626, 3.532, 3.371], [10.386, 6.914, 9.873], [5.176, 6.37, 3.208], [10.058, 7.159, 0.882], [6.245, 1.271, 9.747], [0.634, 5.244, 2.917], [11.216, 5.093, 5.654], [10.482, 7.048, 3.679], [8.973, 2.1, 3.445], [5.836, 0.147, 7.317], [11.752, 10.81, 7.161], [9.029, 5.786, 7.393], [9.77, 4.644, 2.33], [6.295, 7.045, 5.832], [6.665, 10.246, 9.76], [2.379, 0.636, 3.212], [7.953, 7.913, 10.789], [8.306, 2.719, 0.744], [9.337, 9.931, 9.199], [10.847, 0.36, 9.836], [3.567, 5.435, 11.038], [1.851, 9.974, 5.191], [0.623, 0.827, 0.38], [1.179, 7.091, 5.178], [11.597, 11.254, 2.693], [6.039, 5.766, 0.646], [7.555, 8.194, 7.962], [10.554, 10.356, 0.142], [3.83, 7.998, 4.999], [2.071, 3.669, 4.544], [7.079, 4.174, 2.904], [1.881, 3.051, 7.151]], "Zn": [[9.336, 2.651, 7.974], [7.678, 4.575, 7.156]]}}, "structure_relaxed_by_dft": {"cubic_cell_side_angstrom": 11.692, "positions_angstrom": {"Ge": [[11.603, 1.624, 10.72], [0.081, 6.02, 4.305], [6.495, 5.718, 2.278], [6.415, 8.479, 6.673], [0.105, 7.591, 9.268], [8.507, 3.35, 2.324], [1.315, 3.598, 2.878], [3.908, 11.496, 3.13], [1.661, 10.494, 6.82], [0.655, 0.778, 3.447], [10.97, 0.44, 6.343], [0.146, 10.9, 0.973], [3.728, 3.604, 4.84], [5.651, 11.478, 9.029], [3.005, 6.971, 10.757], [10.665, 5.639, 7.171], [10.579, 10.383, 10.049], [2.176, 8.312, 4.575], [5.786, 2.784, 8.879], [4.093, 2.605, 1.912], [2.634, 9.0, 1.568], [8.399, 1.677, 5.042], [9.205, 6.755, 11.106], [5.047, 4.619, 11.356], [3.801, 9.236, 8.619], [6.004, 11.327, 5.646], [9.528, 6.354, 2.357], [0.564, 2.962, 8.118], [4.828, 6.548, 4.88], [7.787, 8.976, 9.439], [8.957, 3.429, 10.987], [3.23, 1.856, 7.237]], "O": [[4.712, 0.97, 2.104], [5.9, 4.208, 9.909], [3.903, 9.976, 2.264], [10.673, 3.026, 11.167], [1.357, 6.835, 10.213], [8.681, 3.033, 6.09], [11.011, 1.838, 7.438], [3.304, 7.731, 0.607], [4.905, 9.107, 7.281], [0.2, 9.311, 9.6], [2.22, 9.189, 7.851], [4.082, 2.212, 8.696], [1.737, 8.295, 2.885], [4.008, 7.811, 9.589], [8.38, 2.927, 9.445], [11.101, 4.271, 8.283], [1.117, 2.292, 9.631], [6.92, 9.809, 5.639], [4.528, 11.121, 4.717], [7.84, 6.823, 2.484], [4.04, 10.81, 9.373], [2.443, 3.183, 1.598], [0.092, 2.335, 2.864], [0.011, 7.014, 7.607], [6.277, 3.379, 7.34], [2.513, 0.263, 7.231], [9.362, 0.323, 5.724], [4.109, 2.168, 5.759], [4.944, 3.093, 0.491], [1.521, 9.903, 0.578], [4.167, 5.11, 5.623], [8.605, 5.133, 11.255], [0.5, 0.802, 5.171], [6.837, 0.932, 4.832], [4.593, 3.498, 3.336], [10.262, 6.914, 9.751], [5.147, 6.338, 3.188], [10.101, 7.106, 0.879], [6.283, 1.264, 9.7], [0.699, 5.234, 2.842], [11.189, 4.999, 5.602], [10.446, 7.002, 3.694], [8.91, 2.044, 3.405], [5.726, 0.159, 7.294], [11.624, 10.727, 7.148], [8.962, 5.783, 7.252], [9.751, 4.598, 2.339], [6.259, 6.932, 5.838], [6.54, 10.14, 9.733], [2.372, 0.647, 3.196], [7.905, 7.907, 10.816], [8.235, 2.685, 0.723], [9.217, 9.919, 9.104], [10.765, 0.405, 9.745], [3.503, 5.314, 10.911], [1.806, 9.921, 5.163], [0.629, 0.806, 0.383], [1.248, 6.981, 5.178], [11.52, 11.123, 2.682], [5.951, 5.771, 0.622], [7.486, 8.074, 7.977], [10.437, 10.279, 0.124], [3.843, 7.981, 4.958], [2.02, 3.564, 4.483], [7.047, 4.16, 2.882], [1.952, 3.098, 7.125]], "Zn": [[9.323, 2.776, 7.88], [7.577, 4.616, 6.996]]}}, "run_times": ["melt and quench on the learned potential PET-MAD-S 1.6 (with VASP's single points, to correct its pressure), 6 runs (99 to 100 atoms): 5,684 to 7,539 s each on 4 vCPUs (AMD EPYC).", "r²SCAN+rVV10 relaxation in VASP, 6 runs (99 to 100 atoms): 1,471 to 3,508 s each on 16 vCPUs (AMD EPYC, Intel Xeon).", "r²SCAN response to a field in VASP, 4 runs (99 to 100 atoms): 1,955 to 4,357 s each on 16 vCPUs (AMD EPYC, Intel Xeon).", "r²SCAN response to a field in VASP (again, by damped steps, as the Born charges had missed their sum rule) (100 atoms): 9,575 s on 16 vCPUs (AMD EPYC).", "r²SCAN+rVV10 force constants in VASP, 4 runs (99 to 100 atoms): 1,395 to 2,209 s each on 16 vCPUs (AMD EPYC).", "r²SCAN+rVV10 elastic constants in VASP, 6 runs (99 to 100 atoms): 2,573 to 4,827 s each on 16 vCPUs (AMD EPYC, Intel Xeon).", "HSE06 levels in VASP, 4 runs (99 to 100 atoms): 332 to 660 s each on 16 vCPUs (AMD EPYC, Intel Xeon).", "r²SCAN optical spectrum in VASP, 4 runs (99 to 100 atoms): 1,130 to 1,898 s each on 16 vCPUs (AMD EPYC, Intel Xeon)."]}